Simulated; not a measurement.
{"material": "WC on AlGaN₂(10-10)", "family": "contacts to nitride semiconductors", "design": {"semiconductor": "AlGaN2", "face": "(10-10)", "contact": "WC"}, "name": "WC on AlGaN₂(10-10)", "semiconductor": "AlGaN2", "semiconductor_face": "(10-10)", "contact": "WC", "contact_structure": "WC type", "contact_space_group": "P-6m2", "spin": "none, so any magnetic order is left out", "terminating_element": null, "segregated_element": null, "method": "Periodic cells of alternating semiconductor and contact, each with two interfaces and its own orientation of the contact, which takes the strain. The learned potential PET-MAD chose each cell's endings and arrangement. Our DFT code then relaxed all but the semiconductor's middle in r²SCAN (PAW, 480 eV). A barrier joins r²SCAN's Fermi level to the bulk's HSE06 band edges through the electrostatic potential in that middle, with spin–orbit coupling in the valence edge. It is the named face's, and the interface energy is the mean of that face's and the opposite one's. The interface energy is against the bulk semiconductor and the strained contact, whose strain energy is the learned potential's, at the chemical potentials given, which are in the middle of any range that is left free, and against the pure element for any added atoms. That with no reservoir has each cell at the potentials that favour it least, of those that the two crystals allow with the difference between the two mixed elements held as given. A relaxation has settled once its forces are under 0.12 eV/Å and the next step promises under 0.03 eV, or once they are under 0.35 eV/Å and two steps have gained under 0.03 eV.", "check_against_measurements": {"summary": "This method failed its comparison with measurements on such contacts. Against published electron barriers of 13 contacts on GaN and AlN, it was 1.16 eV off (root mean square), though studies of n-type and p-type layers differ by more than that among themselves. Within one study, the difference between two contacts was 1.00 eV off, which is worse than the 0.42 eV of predicting none. AlGaN₂, BN, most compounds and interface energies are unchecked. That comparison came before the search was made to favour stoichiometric faces, and a rerun of most of its cases was still worse than predicting none. The calculated gaps of GaN and AlN are 3.15 and 5.61 eV, against a measured 3.43 (Liu et al., MRS Proceedings) and 6.02 (Physical Review B 82, 075208, 2010). So these values are this method's, and aren't known to be a real contact's.", "properties": {}}, "notes": ["this face is nonpolar, but the ordered crystal's two sides differ, so the barrier is one side's, and is rough, as the potential's slope in the semiconductor's middle is followed in a straight line to the face", "every interface is clean and at 0 K; the search lets the outer 3 to 4 Å of each crystal mix, which for a reactive metal can take up most or all of the contact, as that may be only 11 Å thick", "the search is short and can miss the lowest arrangement, and the barriers have no image lowering or band bending", "the k-mesh is shifted to leave out the zone's centre, so states at a band's very edge aren't sampled; a negative barrier means that the Fermi level lies in the band, and its size is rough", "VASP supplied the band edges' small steps from the k-mesh to the true extrema, and the spin–orbit shift", "the two mixed elements' chemical potentials differ as the energies of formation of AlN and GaN do, or as nearly as the contact allows", "in choosing the cells, any more or less N than a stoichiometric face has was priced at whichever end of the semiconductor's range of chemical potentials favours it least", "AlGaN₂ is an ordered crystal, which stands for the alloy with equal parts"], "electron_barrier_eV": 2.04, "hole_barrier_eV": 2.14, "hse06_band_gap_eV": 4.18, "interface_energy_J_per_m2": 3.43, "interface_energy_with_no_reservoir_J_per_m2": 3.62, "values_are": "means over the cells", "cells_without_a_result": 0, "barrier_standard_error_eV": 0.19, "barrier_standard_error_is": "from the 0.27 eV by which such a contact's cells usually scatter", "chemical_potentials_against_the_elements_eV": {"Al": -2.6, "Ga": -0.65, "N": -0.65, "W": -0.23, "C": -0.23}, "cells": [{"contact_face": "(11-21)", "contact_strains_percent": [1.1, -1.3], "area_angstrom2": 32.1, "formula": "C17Al16Ga17N34W19", "electron_barrier_eV": 2.1, "hole_barrier_eV": 2.08, "interface_energy_J_per_m2": 3.21, "rough_electron_barrier_at_the_opposite_face_eV": 1.26, "k_mesh": [6, 4, 1], "largest_force_eV_per_angstrom": 0.058, "relaxation_settled": true, "thickest_mixed_layer_angstrom": 0.7, "contact_atoms": 36, "contact_atoms_over_3.6_angstrom_from_the_semiconductors": 19, "structure_from_the_learned_potential": {"lattice_angstrom": [[0.0, 5.098, 0.0], [-6.291, 0.0, 0.0], [-2.07, -2.365, 35.465]], "species": ["C", "C", "W", "W", "C", "C", "W", "W", "C", "C", "W", "W", "N", "Ga", "N", "Al", "Al", "N", "N", "Ga", "Ga", "N", "Al", "N", "Al", "N", "Ga", "N", "Ga", "N", "Al", "N", "Al", "N", "Ga", "N", "Ga", "N", "Al", "N", "Al", "N", "Ga", "N", "Ga", "N", "Al", "N", "Al", "N", "Ga", "N", "Ga", "N", "Al", "N", "Al", "N", "Ga", "N", "Ga", "N", "Al", "Al", "N", "N", "N", "Ga", "N", "Ga", "Al", "N", "Al", "N", "N", "Ga", "Ga", "N", "W", "C", "N", "W", "W", "C", "C", "W", "W", "C", "C", "W", "W", "C", "C", "W", "W", "C", "C", "W", "W", "C", "C", "W", "W"], "cartesian_positions_angstrom": [[-1.147, 3.324, -14.355], [-4.292, 0.767, -14.33], [-2.403, 5.017, -13.691], [-5.544, 2.468, -13.66], [-0.509, 0.779, -13.027], [-3.675, 3.298, -12.971], [-1.774, 2.461, -12.455], [-4.872, 4.991, -12.332], [-2.977, 0.766, -11.81], [-6.138, 3.302, -11.723], [-1.115, 5.011, -11.17], [-4.334, 2.377, -11.018], [-5.405, 0.67, -10.475], [-1.578, 2.253, -10.033], [-4.675, 3.162, -8.912], [-4.814, 5.076, -8.754], [-1.583, 5.137, -8.488], [-1.528, 3.258, -8.467], [-3.237, 0.58, -7.756], [-6.185, 2.541, -7.722], [-3.21, 2.558, -7.733], [-6.266, 0.584, -7.664], [-6.278, 0.006, -5.868], [-6.265, 3.212, -5.918], [-3.169, 0.013, -5.898], [-3.16, 3.213, -5.929], [-1.573, 2.55, -4.994], [-1.573, 0.584, -4.994], [-4.718, 2.55, -4.994], [-4.718, 0.584, -4.994], [-4.718, 0.012, -3.178], [-4.718, 3.217, -3.178], [-1.573, 0.012, -3.178], [-1.573, 3.217, -3.178], [-6.291, 2.55, -2.27], [-6.291, 0.584, -2.27], [-3.145, 2.55, -2.27], [-3.145, 0.584, -2.27], [-3.145, 0.012, -0.454], [-3.145, 3.217, -0.454], [-6.291, 0.012, -0.454], [-6.291, 3.217, -0.454], [-4.718, 2.55, 0.454], [-4.718, 0.584, 0.454], [-1.573, 2.55, 0.454], [-1.573, 0.584, 0.454], [-1.573, 0.012, 2.27], [-1.573, 3.217, 2.27], [-4.718, 0.012, 2.27], [-4.718, 3.217, 2.27], [-3.145, 2.55, 3.178], [-3.145, 0.584, 3.178], [-6.291, 2.55, 3.178], [-6.291, 0.584, 3.178], [-6.291, 0.012, 4.994], [-6.291, 3.217, 4.994], [-3.145, 0.012, 4.994], [-3.145, 3.217, 4.994], [-1.564, 2.557, 5.911], [-1.564, 0.587, 5.919], [-4.724, 2.551, 5.89], [-4.729, 0.591, 5.883], [-4.751, 5.107, 7.671], [-1.547, 5.113, 7.73], [-4.737, 3.218, 7.711], [-1.54, 3.215, 7.755], [-3.187, 0.601, 8.519], [-3.154, 2.553, 8.582], [-6.255, 0.58, 8.7], [-6.259, 2.556, 8.698], [-3.232, 5.089, 10.242], [-3.178, 3.215, 10.385], [-6.266, 5.109, 10.542], [-6.215, 3.207, 10.572], [-1.689, 0.591, 11.092], [-1.588, 2.6, 11.378], [-4.62, 2.629, 11.576], [-4.628, 0.615, 11.607], [-2.578, 5.122, 12.833], [-3.958, 3.504, 13.333], [-0.851, 0.881, 13.534], [-5.232, 5.148, 13.875], [-2.02, 2.633, 14.005], [-3.367, 0.946, 14.591], [-0.174, 3.51, 14.655], [-4.57, 2.652, 15.221], [-1.409, 0.079, 15.327], [-5.797, 0.953, 15.904], [-2.682, 3.498, 15.934], [-3.926, 0.1, 16.562], [-0.765, 2.661, 16.574], [-2.027, 0.952, 17.24], [-5.168, 3.507, 17.221], [-0.121, 0.103, 17.886], [-3.271, 2.649, 17.87], [-4.522, 0.952, 18.525], [-1.373, 3.502, 18.534], [-2.62, 0.103, 19.179], [-5.765, 2.651, 19.178], [-0.72, 0.954, 19.837], [-3.87, 3.502, 19.821], [-5.122, 0.104, 20.479], [-1.966, 2.651, 20.485]]}, "structure_relaxed_in_r2scan": {"lattice_angstrom": [[0.0, 5.098, 0.0], [-6.291, 0.0, 0.0], [-1.86, -2.383, 35.427]], "species": ["C", "C", "W", "W", "C", "C", "W", "W", "C", "C", "W", "W", "N", "Ga", "N", "Al", "Al", "N", "N", "Ga", "Ga", "N", "Al", "N", "Al", "N", "Ga", "N", "Ga", "N", "Al", "N", "Al", "N", "Ga", "N", "Ga", "N", "Al", "N", "Al", "N", "Ga", "N", "Ga", "N", "Al", "N", "Al", "N", "Ga", "N", "Ga", "N", "Al", "N", "Al", "N", "Ga", "N", "Ga", "N", "Al", "Al", "N", "N", "N", "Ga", "N", "Ga", "Al", "N", "Al", "N", "N", "Ga", "Ga", "N", "W", "C", "N", "W", "W", "C", "C", "W", "W", "C", "C", "W", "W", "C", "C", "W", "W", "C", "C", "W", "W", "C", "C", "W", "W"], "cartesian_positions_angstrom": [[-1.317, 3.333, -14.31], [-4.476, 0.789, -14.299], [-2.582, 5.04, -13.661], [-5.715, 2.492, -13.624], [-0.662, 0.796, -12.984], [-3.846, 3.344, -12.966], [-1.964, 2.478, -12.438], [-5.033, 5.019, -12.319], [-3.149, 0.814, -11.771], [-6.286, 3.327, -11.674], [-1.285, 5.012, -11.151], [-4.401, 2.448, -11.013], [-5.528, 0.707, -10.453], [-1.188, 2.275, -10.113], [-4.652, 3.167, -8.884], [-4.824, 5.091, -8.785], [-1.592, 5.14, -8.506], [-1.468, 3.241, -8.504], [-3.237, 0.58, -7.749], [-6.146, 2.546, -7.692], [-3.15, 2.551, -7.784], [-6.27, 0.591, -7.655], [-6.28, 0.01, -5.877], [-6.266, 3.218, -5.891], [-3.171, 0.012, -5.919], [-3.153, 3.207, -5.942], [-1.573, 2.55, -4.994], [-1.573, 0.584, -4.994], [-4.718, 2.55, -4.994], [-4.718, 0.584, -4.994], [-4.718, 0.012, -3.178], [-4.718, 3.217, -3.178], [-1.573, 0.012, -3.178], [-1.573, 3.217, -3.178], [-6.291, 2.55, -2.27], [-6.291, 0.584, -2.27], [-3.145, 2.55, -2.27], [-3.145, 0.584, -2.27], [-3.145, 0.012, -0.454], [-3.145, 3.217, -0.454], [-6.291, 0.012, -0.454], [-6.291, 3.217, -0.454], [-4.718, 2.55, 0.454], [-4.718, 0.584, 0.454], [-1.573, 2.55, 0.454], [-1.573, 0.584, 0.454], [-1.573, 0.012, 2.27], [-1.573, 3.217, 2.27], [-4.718, 0.012, 2.27], [-4.718, 3.217, 2.27], [-3.145, 2.55, 3.178], [-3.145, 0.584, 3.178], [-6.291, 2.55, 3.178], [-6.291, 0.584, 3.178], [-6.291, 0.012, 4.994], [-6.291, 3.217, 4.994], [-3.145, 0.012, 4.994], [-3.145, 3.217, 4.994], [-1.564, 2.556, 5.923], [-1.565, 0.589, 5.908], [-4.725, 2.55, 5.901], [-4.728, 0.593, 5.873], [-4.757, 5.109, 7.673], [-1.554, 5.115, 7.735], [-4.744, 3.22, 7.705], [-1.546, 3.216, 7.748], [-3.19, 0.61, 8.506], [-3.161, 2.562, 8.599], [-6.264, 0.585, 8.678], [-6.267, 2.557, 8.716], [-3.261, 5.114, 10.25], [-3.199, 3.239, 10.383], [-6.282, 5.114, 10.544], [-6.239, 3.209, 10.564], [-1.701, 0.59, 11.075], [-1.622, 2.604, 11.394], [-4.635, 2.63, 11.589], [-4.645, 0.627, 11.55], [-2.553, 5.157, 12.853], [-3.937, 3.531, 13.338], [-0.839, 0.874, 13.569], [-5.239, 5.147, 13.931], [-1.978, 2.659, 14.03], [-3.358, 0.959, 14.587], [-0.155, 3.543, 14.728], [-4.548, 2.646, 15.248], [-1.395, 0.083, 15.35], [-5.769, 0.96, 15.932], [-2.66, 3.493, 15.946], [-3.913, 0.094, 16.577], [-0.738, 2.65, 16.604], [-2.013, 0.948, 17.247], [-5.137, 3.498, 17.242], [-0.096, 0.097, 17.898], [-3.246, 2.642, 17.882], [-4.489, 0.954, 18.535], [-1.35, 3.5, 18.542], [-2.593, 0.094, 19.184], [-5.739, 2.643, 19.184], [-0.7, 0.948, 19.836], [-3.834, 3.506, 19.832], [-5.095, 0.095, 20.467], [-1.937, 2.646, 20.489]]}}, {"contact_face": "(11-21)", "contact_strains_percent": [1.1, -1.3], "area_angstrom2": 32.1, "formula": "C18Al16Ga18N34W20", "electron_barrier_eV": 1.98, "hole_barrier_eV": 2.21, "interface_energy_J_per_m2": 3.64, "rough_electron_barrier_at_the_opposite_face_eV": 1.45, "k_mesh": [6, 4, 1], "largest_force_eV_per_angstrom": 0.108, "relaxation_settled": true, "thickest_mixed_layer_angstrom": 0.0, "contact_atoms": 38, "contact_atoms_over_3.6_angstrom_from_the_semiconductors": 25, "structure_from_the_learned_potential": {"lattice_angstrom": [[0.0, 5.098, 0.0], [-6.291, 0.0, 0.0], [-0.117, 0.096, 36.74]], "species": ["C", "C", "W", "W", "C", "C", "W", "W", "C", "C", "W", "W", "W", "Ga", "N", "Ga", "N", "N", "Al", "Al", "N", "N", "Ga", "Ga", "N", "Al", "N", "Al", "N", "Ga", "N", "Ga", "N", "Al", "N", "Al", "N", "Ga", "N", "Ga", "N", "Al", "N", "Al", "N", "Ga", "N", "Ga", "N", "Al", "N", "Al", "N", "Ga", "N", "Ga", "N", "Al", "N", "Al", "N", "Ga", "N", "Ga", "N", "Al", "Al", "N", "N", "N", "Ga", "N", "Ga", "Al", "N", "Al", "N", "N", "Ga", "N", "Ga", "W", "C", "C", "W", "W", "C", "C", "W", "W", "C", "C", "W", "W", "C", "C", "W", "W", "C", "C", "W", "W", "C", "C", "W", "W"], "cartesian_positions_angstrom": [[-6.158, 4.795, -15.587], [-3.006, 2.258, -15.548], [-4.889, 3.103, -14.912], [-1.766, 0.554, -14.896], [-0.53, 2.25, -14.294], [-3.651, 4.812, -14.19], [-5.532, 0.58, -13.68], [-2.417, 3.081, -13.527], [-4.297, 2.207, -13.008], [-1.197, 4.806, -12.988], [-6.154, 3.125, -12.443], [-3.002, 0.659, -12.151], [-6.247, 0.385, -11.186], [-1.609, 2.644, -10.587], [-1.741, 0.576, -10.403], [-4.762, 2.688, -10.414], [-4.537, 0.661, -10.358], [-1.602, 3.201, -8.708], [-1.627, 5.096, -8.612], [-4.663, 5.117, -8.572], [-4.689, 3.23, -8.604], [-0.009, 0.58, -7.76], [-0.018, 2.55, -7.746], [-3.128, 2.534, -7.703], [-3.134, 0.585, -7.666], [-6.293, 0.011, -5.9], [-6.296, 3.211, -5.938], [-3.142, 0.003, -5.862], [-3.142, 3.212, -5.91], [-1.573, 2.55, -4.994], [-1.573, 0.584, -4.994], [-4.718, 2.55, -4.994], [-4.718, 0.584, -4.994], [-4.718, 0.012, -3.178], [-4.718, 3.217, -3.178], [-1.573, 0.012, -3.178], [-1.573, 3.217, -3.178], [-6.291, 2.55, -2.27], [-6.291, 0.584, -2.27], [-3.145, 2.55, -2.27], [-3.145, 0.584, -2.27], [-3.145, 0.012, -0.454], [-3.145, 3.217, -0.454], [-6.291, 0.012, -0.454], [-6.291, 3.217, -0.454], [-4.718, 2.55, 0.454], [-4.718, 0.584, 0.454], [-1.573, 2.55, 0.454], [-1.573, 0.584, 0.454], [-1.573, 0.012, 2.27], [-1.573, 3.217, 2.27], [-4.718, 0.012, 2.27], [-4.718, 3.217, 2.27], [-3.145, 2.55, 3.178], [-3.145, 0.584, 3.178], [-6.291, 2.55, 3.178], [-6.291, 0.584, 3.178], [-6.291, 0.012, 4.994], [-6.291, 3.217, 4.994], [-3.145, 0.012, 4.994], [-3.145, 3.217, 4.994], [-1.579, 2.555, 5.908], [-1.58, 0.587, 5.915], [-4.714, 2.551, 5.894], [-4.71, 0.59, 5.885], [-4.69, 5.109, 7.677], [-1.589, 5.115, 7.727], [-4.706, 3.218, 7.717], [-1.597, 3.216, 7.748], [-6.254, 0.596, 8.539], [0.003, 2.548, 8.595], [-3.172, 0.586, 8.674], [-3.168, 2.553, 8.673], [-6.199, 5.087, 10.283], [-6.277, 3.235, 10.393], [-3.181, 5.133, 10.52], [-3.22, 3.239, 10.54], [-1.47, 0.662, 11.077], [-1.594, 2.737, 11.377], [-4.78, 0.56, 11.482], [-4.805, 2.591, 11.489], [-0.639, 0.749, 12.856], [-5.527, 2.361, 13.421], [-2.359, 4.933, 13.516], [-4.221, 0.712, 13.908], [-1.177, 3.211, 14.026], [-6.102, 4.887, 14.614], [-3.021, 2.332, 14.72], [-4.913, 3.204, 15.282], [-1.785, 0.669, 15.364], [-3.683, 4.901, 15.947], [-0.51, 2.358, 15.978], [-2.424, 3.194, 16.618], [-5.556, 0.655, 16.605], [-4.316, 2.346, 17.272], [-1.165, 4.899, 17.283], [-6.212, 3.203, 17.917], [-3.073, 0.651, 17.934], [-1.825, 2.351, 18.578], [-4.965, 4.901, 18.569], [-3.72, 3.202, 19.229], [-0.574, 0.651, 19.224], [-5.616, 2.35, 19.872], [-2.482, 4.898, 19.884], [-1.231, 3.2, 20.532], [-4.364, 0.649, 20.527]]}, "structure_relaxed_in_r2scan": {"lattice_angstrom": [[0.0, 5.098, 0.0], [-6.291, 0.0, 0.0], [-0.17, 0.089, 36.746]], "species": ["C", "C", "W", "W", "C", "C", "W", "W", "C", "C", "W", "W", "W", "Ga", "N", "Ga", "N", "N", "Al", "Al", "N", "N", "Ga", "Ga", "N", "Al", "N", "Al", "N", "Ga", "N", "Ga", "N", "Al", "N", "Al", "N", "Ga", "N", "Ga", "N", "Al", "N", "Al", "N", "Ga", "N", "Ga", "N", "Al", "N", "Al", "N", "Ga", "N", "Ga", "N", "Al", "N", "Al", "N", "Ga", "N", "Ga", "N", "Al", "Al", "N", "N", "N", "Ga", "N", "Ga", "Al", "N", "Al", "N", "N", "Ga", "N", "Ga", "W", "C", "C", "W", "W", "C", "C", "W", "W", "C", "C", "W", "W", "C", "C", "W", "W", "C", "C", "W", "W", "C", "C", "W", "W"], "cartesian_positions_angstrom": [[-6.119, 4.799, -15.598], [-2.956, 2.266, -15.58], [-4.852, 3.107, -14.935], [-1.728, 0.553, -14.93], [-0.511, 2.24, -14.333], [-3.616, 4.806, -14.217], [-5.501, 0.558, -13.695], [-2.404, 3.088, -13.603], [-4.289, 2.165, -13.05], [-1.15, 4.803, -13.024], [-6.195, 3.061, -12.453], [-2.886, 0.645, -12.223], [-6.234, 0.242, -11.215], [-1.574, 2.7, -10.559], [-1.739, 0.597, -10.405], [-4.705, 2.68, -10.472], [-4.588, 0.671, -10.346], [-1.602, 3.218, -8.663], [-1.63, 5.111, -8.615], [-4.681, 5.123, -8.581], [-4.689, 3.237, -8.613], [-0.016, 0.591, -7.737], [-0.009, 2.555, -7.759], [-3.139, 2.545, -7.71], [-3.146, 0.598, -7.659], [-6.295, 0.012, -5.911], [-6.293, 3.21, -5.926], [-3.144, 0.006, -5.875], [-3.142, 3.214, -5.894], [-1.573, 2.55, -4.994], [-1.573, 0.584, -4.994], [-4.718, 2.55, -4.994], [-4.718, 0.584, -4.994], [-4.718, 0.012, -3.178], [-4.718, 3.217, -3.178], [-1.573, 0.012, -3.178], [-1.573, 3.217, -3.178], [-6.291, 2.55, -2.27], [-6.291, 0.584, -2.27], [-3.145, 2.55, -2.27], [-3.145, 0.584, -2.27], [-3.145, 0.012, -0.454], [-3.145, 3.217, -0.454], [-6.291, 0.012, -0.454], [-6.291, 3.217, -0.454], [-4.718, 2.55, 0.454], [-4.718, 0.584, 0.454], [-1.573, 2.55, 0.454], [-1.573, 0.584, 0.454], [-1.573, 0.012, 2.27], [-1.573, 3.217, 2.27], [-4.718, 0.012, 2.27], [-4.718, 3.217, 2.27], [-3.145, 2.55, 3.178], [-3.145, 0.584, 3.178], [-6.291, 2.55, 3.178], [-6.291, 0.584, 3.178], [-6.291, 0.012, 4.994], [-6.291, 3.217, 4.994], [-3.145, 0.012, 4.994], [-3.145, 3.217, 4.994], [-1.579, 2.555, 5.917], [-1.578, 0.59, 5.906], [-4.714, 2.55, 5.901], [-4.71, 0.592, 5.877], [-4.689, 5.111, 7.679], [-1.586, 5.118, 7.73], [-4.707, 3.22, 7.71], [-1.598, 3.219, 7.743], [-6.253, 0.602, 8.529], [0.003, 2.552, 8.607], [-3.167, 0.593, 8.657], [-3.169, 2.558, 8.685], [-6.19, 5.096, 10.289], [-6.283, 3.242, 10.394], [-3.169, 5.143, 10.522], [-3.23, 3.245, 10.534], [-1.459, 0.686, 11.054], [-1.602, 2.732, 11.386], [-4.767, 0.572, 11.448], [-4.816, 2.584, 11.511], [-0.657, 0.731, 12.875], [-5.548, 2.327, 13.416], [-2.349, 4.955, 13.512], [-4.211, 0.689, 13.968], [-1.212, 3.183, 14.053], [-6.124, 4.867, 14.615], [-3.021, 2.292, 14.769], [-4.925, 3.203, 15.283], [-1.793, 0.655, 15.397], [-3.705, 4.895, 15.946], [-0.519, 2.352, 15.983], [-2.444, 3.192, 16.632], [-5.563, 0.656, 16.61], [-4.336, 2.351, 17.273], [-1.166, 4.899, 17.284], [-6.225, 3.204, 17.913], [-3.09, 0.657, 17.932], [-1.835, 2.342, 18.572], [-4.983, 4.898, 18.567], [-3.737, 3.206, 19.219], [-0.587, 0.654, 19.217], [-5.635, 2.347, 19.865], [-2.489, 4.898, 19.869], [-1.245, 3.202, 20.509], [-4.379, 0.653, 20.504]]}}], "notes_on_the_results": {"notes": ["the search could add or remove atoms at the chemical potentials given, as if from a reservoir, and the interface energy includes what that gained; had the two crystals been their only source, with pure elements left over or the alloy's proportions shifted, the same cells would give 3.62 J/m², or less if those elements reacted in turn"]}, "run_times": ["structure search with the learned potential PET-MAD, 3 runs (103 to 112 atoms): 482 to 657 s each on 16 vCPUs (AMD EPYC).", "r²SCAN relaxation in our DFT code, 2 runs (103 to 106 atoms): 122 to 192 s each on 16 vCPUs (AMD EPYC).", "r²SCAN single point in our DFT code (103 atoms): 175 s on 16 vCPUs (AMD EPYC).", "r²SCAN single point in our DFT code (106 atoms): 81 s on 16 vCPUs (AMD EPYC)."]}